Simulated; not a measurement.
{"formula": "SrPdIn3", "space_group": "I4mm", "property": "Bader charges", "method": {"name": "r²SCAN, with Bader's analysis of the density", "program": "our DFT code", "known_error": "In our tests on over 100 crystals, our DFT code's and VASP's mean charges of an element differed by 0.01 e in the median, and by about 0.3 e at most, in perchlorates, where our DFT code's match a calculation with all the electrons."}, "notes": ["Sites are numbered by element in the order of the structure's list, and are given only where an element's atoms differ by 0.05 e or more.", "A Bader charge is not an oxidation state: in a salt it's usually smaller, and in an alloy it also counts how the atoms share the space.", "Our own script averages the atoms' charges, and gives any maximum of the density on a bond between two like atoms of a non-metal or metalloid to those atoms.", "Electrons between the atoms, as in an electride, count as an atom's unless the density has a maximum there."], "values": {"mean_charges_e": {"Sr": 1.41, "Pd": -1.03, "In": -0.13}, "charges_of_unlike_sites_e": {"In1": -0.41, "In2": 0.01}, "mean_basin_volumes_Å3": {"Sr": 20.9, "Pd": 26.4, "In": 27.1}}, "structure": {"cell": {"a": 4.643, "c": 11.933}, "sites": [["Sr", "2a", 0, 0, 0], ["Pd", "2a", 0, 0, 0.3814], ["In", "2a", 0, 0, 0.6029], ["In", "4b", 0, 0.5, 0.2631]], "relaxed_in": "r²SCAN", "starting_structure": "a calculated one from the Alexandria database"}, "ground_state": {"method": "r²SCAN", "program": "our DFT code", "energy_above_hull_meV_per_atom": 27, "magnetic_order": "none"}, "run_times": {"this_property": ["Our DFT code, r²SCAN single point with Bader charges (5 atoms, 864 k-points): 27 s on 4 vCPUs (Intel Xeon)."]}}